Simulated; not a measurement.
{"formula": "BiSiSe3", "space_group": "R-3", "property": "electronic permittivity and Born charges", "method": {"name": "HSE06 perturbation theory, with the ions held, on the structure from r²SCAN+rVV10", "program": "dft", "known_error": "In our tests of HSE06 on 19 crystals without moments, the electronic permittivity was typically 2% from the measured one, and at worst 35% too low."}, "notes": ["The structure's stability wasn't tested in HSE06.", "The remaining notes are on the crystal's structure and ground state.", "The ground state's two gaps alone don't show whether spin–orbit coupling has inverted the bands.", "Without spin–orbit coupling, the gap in r²SCAN+rVV10 of a compound of Pb, Bi or Po can be far wider than the real one, as it is in PbTe and Bi₂Te₃.", "With spin–orbit coupling a gap in r²SCAN+rVV10 is usually too narrow, unless the bands are inverted, so it needn't be nearer the real one than the gap without."], "caution": "Some of these results are doubtful; see the notes after them.", "structure": {"cell": {"a": 6.797, "c": 20.546}, "sites": [["Bi", "6c", 0, 0, 0.167], ["Si", "6c", 0, 0, 0.4442], ["Se", "18f", 0.0017, 0.3206, 0.5908]], "relaxed_in": "r²SCAN+rVV10", "starting_structure": "a guess, made by putting other elements into another crystal's structure, and relaxing or resizing it with learned potentials"}, "values": {"electronic_permittivity": null, "refractive_index": null, "principal_refractive_indices": null, "birefringence": null, "reflectance_below_the_gap": null, "electronic_polarisability_Å3_per_formula_unit": null, "electronic_permittivity_tensor": null, "born_charges_e": null}, "ground_state": {"method": "r²SCAN+rVV10", "program": "dft", "energy_above_hull_meV_per_atom": 0, "magnetic_order": "none"}, "notes_on_the_results": {"notes": ["The numbers that follow are only as calculated, and are too unsure to count as results. The response to a field didn't converge with the k-points of our usual mesh, and no finer one was run.", "Electronic permittivity ε∞, with the ions held: 10.64 in the plane of a and b and 6.27 along c, with a mean of 9.18. Well below the gap and above the vibrations, the mean gives a refractive index of 3.030, and the birefringence is 0.758, with the lower index for a field along c.", "Born charges in e, as means over directions: Bi +4.66 (principal values +2.15, +5.92 and +5.92), Si +2.03 (principal values −0.03, +3.06 and +3.06), Se −2.23 (principal values −3.40, −2.76 and −0.53).", "Where the gap without exact exchange is narrow or closed, as it is here, HSE06's electronic permittivity can be far off.", "Spin–orbit coupling more than halves the gap in r²SCAN+rVV10, so these values, which leave it out, may be far off."]}, "run_times": {"this_property": ["HSE06 single point (10 atoms, 50 k-points): 2.5 min on 16 vCPUs (Intel Xeon).", "HSE06 DFPT permittivity and Born charges with their ground state (10 atoms, 50 k-points): 21 min on 16 vCPUs (AMD EPYC).", "Together these used 6.2 vCPU-hours."]}}